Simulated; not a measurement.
{"formula": "Zn3P2", "space_group": "P4_2/nmc", "property": "a calculation that gave no result", "of": "relaxed structure and ground state", "method": {"name": "r²SCAN", "program": "ABINIT 10.8.3", "in_general": "The crystal is relaxed with density functional theory in ABINIT, a plane-wave PAW code, using r²SCAN, a meta-GGA functional, with spin. DFT starts from a learned potential's guess (PET-MAD or PET-OMat) where that lies near the starting structure, and from the starting structure too where the guess goes far. A few collinear magnetic orders are tried wherever a moment survives, and the relaxation keeps the starting symmetry unless such an order lowers it. All this is at 0 K, for perfectly ordered crystals, without zero-point energy, spin–orbit coupling, a Hubbard U or long-range dispersion forces. ABINIT's PAW files are the JTH set, which was made with PBE. In our tests ABINIT's formation energies differed from those of another code, our DFT code, by 7 meV per atom in the median, but by 40 to 70 in some oxides, oxysalts, nitrides and fluorides."}, "notes": ["Its times may leave out other runs that it had begun."], "structure": {"relaxed_in": null, "starting_structure": "a measured one from the Crystallography Open Database", "before_relaxation": {"space_group": "P4_2/nmc", "origin_choice": 2, "cell": {"a": 8.078, "c": 11.397}, "sites": [["Zn", "8g", 0.25, 0.0325, 0.1334], ["Zn", "8g", 0.25, 0.5033, 0.3962], ["Zn", "8g", 0.25, 0.5324, 0.8568], ["P", "4c", 0.75, 0.25, 0.0029], ["P", "4d", 0.25, 0.25, 0.4943], ["P", "8f", 0.0043, 0.9957, 0.25]]}}, "notes_on_the_results": {"notes": ["It stopped with an error."]}, "run_times": {"this_calculation": ["The learned potential PET-MAD, first guess at the structure, which DFT may not use (40 atoms): 10 s on 4 vCPUs (AMD EPYC).", "ABINIT, r²SCAN single point, 3 runs (40 atoms): from 22 min (8 k-points, spin-polarised, light settings) to 26 min (36 k-points) on 16 vCPUs (AMD EPYC), summing to 73 min.", "The learned potential PET-OMat, finite-difference Hessian to precondition DFT's relaxation (40 atoms): 13 s on 4 vCPUs (Intel Xeon).", "ABINIT, r²SCAN relaxation (40 atoms, 18 k-points, 3 steps): 49 min on 16 vCPUs (AMD EPYC).", "ABINIT, r²SCAN single point with band energies, unfinished (40 atoms, 36 k-points): 26 min on 16 vCPUs (AMD EPYC).", "Together these used 39 vCPU-hours."]}}